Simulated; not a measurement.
{"formula": "La3Re2O10", "space_group": "C2/m", "property": "Raman spectrum", "method": {"name": "harmonic modes at Γ, from force constants by displacements in r²SCAN", "program": "The DFT code, with our own scripts for the modes and their symmetries", "known_error": "In our tests on 11 magnets with a gap, ten of them with a U, half of 62 measured Raman lines were met within 1.2%, and nine in ten within 3.8%."}, "notes": ["Only a few kinds of bond are examined in naming a mode's motion, so it may also stretch others.", "The magnetic order has less symmetry than the atoms, and the modes are averaged over its domains, so any splitting that it causes is left out.", "Scattering by magnons is left out.", "The values leave out spin–orbit coupling.", "The remaining notes are on the crystal's structure and ground state.", "r²SCAN can choose the wrong magnetic order, or give one to a crystal that really has none."], "caution": "The crystal's structure or ground state is in some doubt; see the notes after the results.", "values": {"lines_allowed_by_symmetry": 21, "strongest_line_cm-1": null, "strongest_line_percent_of_area": null, "strongest_line_efficiency_1e-9_per_cm_per_sr": null, "total_efficiency_1e-9_per_cm_per_sr": null, "lines": [{"frequency_cm-1": 72, "symmetry": "Bg", "kinetic_energy_and_motion": "O 48%, La 45%"}, {"frequency_cm-1": 95, "symmetry": "Bg", "kinetic_energy_and_motion": "O 45%, La 43%"}, {"frequency_cm-1": 113, "symmetry": "Bg", "kinetic_energy_and_motion": "La 73%, O 19%"}, {"frequency_cm-1": 134, "symmetry": "Ag", "kinetic_energy_and_motion": "Re 49%, La 46%"}, {"frequency_cm-1": 170, "symmetry": "Bg", "kinetic_energy_and_motion": "Re 40%, La 35%, O 25%; turns Re₂O₁₀ groups"}, {"frequency_cm-1": 179, "symmetry": "Ag", "kinetic_energy_and_motion": "O 44%, La 36%, Re 20%"}, {"frequency_cm-1": 236, "symmetry": "Ag", "kinetic_energy_and_motion": "O 58%, Re 24%, La 18%; bends Re₂O₁₀ groups"}, {"frequency_cm-1": 239, "symmetry": "Bg", "kinetic_energy_and_motion": "O 85%; bends Re₂O₁₀ groups"}, {"frequency_cm-1": 259, "symmetry": "Ag", "kinetic_energy_and_motion": "Re 83%, O 17%; bends Re₂O₁₀ groups"}, {"frequency_cm-1": 302, "symmetry": "Bg", "kinetic_energy_and_motion": "O 90%; bends Re₂O₁₀ groups"}, {"frequency_cm-1": 348, "symmetry": "Ag", "kinetic_energy_and_motion": "O 94%; bends Re₂O₁₀ groups"}, {"frequency_cm-1": 364, "symmetry": "Ag", "kinetic_energy_and_motion": "O 97%; bends Re₂O₁₀ groups"}, {"frequency_cm-1": 428, "symmetry": "Bg", "kinetic_energy_and_motion": "O 98%; bends Re₂O₁₀ groups"}, {"frequency_cm-1": 455, "symmetry": "Ag", "kinetic_energy_and_motion": "O 93%"}, {"frequency_cm-1": 475, "symmetry": "Bg", "kinetic_energy_and_motion": "O 97%; bends Re₂O₁₀ groups"}, {"frequency_cm-1": 502, "symmetry": "Ag", "kinetic_energy_and_motion": "O 100%"}, {"frequency_cm-1": 540, "symmetry": "Ag", "kinetic_energy_and_motion": "O 98%; stretches Re–O antisymmetrically"}, {"frequency_cm-1": 602, "symmetry": "Ag", "kinetic_energy_and_motion": "O 96%; stretches Re–O antisymmetrically"}, {"frequency_cm-1": 628, "symmetry": "Bg", "kinetic_energy_and_motion": "O 92%; stretches Re–O antisymmetrically"}, {"frequency_cm-1": 636, "symmetry": "Ag", "kinetic_energy_and_motion": "O 99%; stretches Re–O symmetrically"}, {"frequency_cm-1": 794, "symmetry": "Ag", "kinetic_energy_and_motion": "O 99%; stretches Re–O symmetrically"}], "optical_modes_by_where_symmetry_allows_them": {"Raman": "12Ag + 9Bg", "infrared": "8Au + 13Bu"}}, "structure": {"cell": {"a": 7.898, "b": 7.853, "c": 7.134, "beta": 115.21}, "sites": [["La", "2a", 0, 0, 0], ["La", "4h", 0, 0.2581, 0.5], ["Re", "4i", 0.3659, 0, 0.8257], ["O", "4i", 0.0963, 0, 0.7195], ["O", "4i", 0.3289, 0, 0.5294], ["O", "4i", 0.354, 0, 0.096], ["O", "8j", 0.1336, 0.2648, 0.2122]], "relaxed_in": "r²SCAN", "starting_structure": "a measured one from the Crystallography Open Database"}, "ground_state": {"method": "r²SCAN", "program": "dft", "energy_above_hull_meV_per_atom": 0, "magnetic_order": "antiferromagnetic"}, "notes_on_the_results": {"notes": ["The lines' areas aren't calculated. The DFT code gives a magnet's only in a GGA, and in PBEsol without a U this one has no gap, or almost none.", "A separate calculation of its harmonic spectrum, by frozen waves, found no imaginary mode at its own wavevectors.", "The remaining notes are on the crystal's structure and ground state.", "In r²SCAN, a gap as narrow as this crystal's is often half the real one, or less."]}, "run_times": {"this_property": ["r²SCAN finite-difference Γ-point phonons with their ground state (30 atoms, 105 k-points, spin-polarised): 1.9 h on 16 vCPUs (AMD EPYC).", "PBEsol single point (30 atoms, 24 k-points, spin-polarised): 15 s on 16 vCPUs (Intel Xeon).", "Together these used 30 vCPU-hours."]}}